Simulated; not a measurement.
{"formula": "Mg3NiCl8", "space_group": "R-3m", "property": "relaxed structure and formation energy", "method": {"name": "r²SCAN+U+rVV10 (U = 2.4 eV on Ni)", "program": "dft", "known_error": "On oxides and halides with a U in our tests, it missed measured formation enthalpies by 0.03 eV per atom and volumes by 2% on average. Its competing phases and elements may have used any of our builds. Put on one zero, their energies agreed within 0.13 meV per atom in nine of ten, but about one magnetic run in fifty ended in another state."}, "notes": ["The hull is built from a list of measured and predicted phases of these elements, in the same method. Most of those were relaxed by a learned potential and then loosely by DFT, which in a few left the potential's cell as it was.", "The energies of the metals with a U, and of O₂, F₂ and Cl₂, each have a shift that is fitted to measured formation enthalpies.", "A label such as Cl1 counts that element's sites, in the structure's order.", "The formation energy is relative to hcp Mg, Ni's fitted energy and Cl₂'s fitted energy.", "Our list of phases has no other structure of this formula, so none was compared.", "Its gap is called direct or indirect in the zone of the magnetic cell, which is twice as large as the crystal's primitive cell and folds its bands.", "In our tests on five chlorides and bromides, the gap in r²SCAN with a U was up to 1.5 eV too narrow.", "r²SCAN+U+rVV10 can choose the wrong magnetic order, or give one to a crystal that really has none."], "values": {"formation_energy_eV_per_atom": -1.87, "energy_above_hull_meV_per_atom": 6, "band_gap_eV": 3.37, "gap_is_direct": false, "least_direct_gap_eV": 3.44, "density_g_per_cm3": 2.66, "volume_Å3_per_atom": 21.57, "magnetic_order": "antiferromagnetic", "kind_of_order_is_decided_in_this_method": true, "net_moment_μB_per_formula_unit": 0.0, "dimensions_of_bonding": 2, "is_polar": false, "nearest_neighbours_Å": {"Ni–Cl": 2.43, "Mg–Cl": 2.48}, "neighbours": {"Mg": "6 Cl (2 at 2.48 and 4 at 2.50 Å) [MgCl₆ octahedron, angles 85 to 95°]", "Ni": "6 Cl at 2.43 Å [NiCl₆ octahedron]", "Cl1": "3 Mg at 2.48 Å", "Cl2": "1 Ni at 2.43 Å and 2 Mg at 2.50 Å"}, "shortest_distances_of_other_pairs_Å": {"Mg–Mg": 3.58, "Mg–Ni": 3.58}, "lowest_mixture_of_other_formulas": [{"formula": "MgCl2", "space_group": "R-3m", "share_of_atoms": 0.75, "formation_energy_eV_per_atom": -2.155, "structure_is_from": "the Materials Project"}, {"formula": "NiCl2", "space_group": "R-3m", "share_of_atoms": 0.25, "formation_energy_eV_per_atom": -1.039, "structure_is_from": "the Materials Project"}], "energy_above_that_mixture_meV_per_atom": 6}, "structure": {"cell": {"a": 7.163, "c": 17.475}, "sites": [["Mg", "9d", 0.5, 0, 0.5], ["Ni", "3b", 0, 0, 0.5], ["Cl", "6c", 0, 0, 0.2452], ["Cl", "18h", 0.1625, 0.8375, 0.5777]], "relaxed_in": "r²SCAN+U+rVV10 (U = 2.4 eV on Ni)", "before_relaxation": {"source": "a calculated one from the Alexandria database", "space_group": "C2/m", "cell": {"a": 12.527, "b": 7.232, "c": 7.735, "beta": 123.42}, "sites": [["Mg", "2a", 0, 0, 0], ["Mg", "4e", 0.25, 0.25, 0], ["Ni", "2b", 0, 0.5, 0], ["Cl", "4i", 0.2395, 0, 0.2143], ["Cl", "4i", 0.2672, 0, 0.79], ["Cl", "8j", 0.0093, 0.2582, 0.7902]]}}, "notes_on_the_results": {"notes": ["DFT reaches this structure both by itself and after a learned potential has taken the relaxation's first steps. No distortion of lower symmetry was looked for, except any that an order of spins or orbitals brings, so the crystal may be unstable against one.", "The crystal's relaxation began in space group C2/m with 12 atoms in the primitive cell, and ended within 0.03 Å of the higher symmetry of space group R-3m.", "Through its 6 Cl, Mg shares edges with 4 Mg and 2 Ni. Through its 6 Cl, Ni shares edges with 6 Mg.", "The strongest bonds, judged by their lengths, form layers, and the shortest contact between those is Cl–Cl at 3.69 Å.", "Occupations of the d shells' natural orbitals, out of 1 for each spin, with U = 2.4 eV on Ni: Ni, majority 1.00 × 5 and minority 1.00 × 3, 0.17 × 2."]}, "run_times": {"relaxation_and_ground_state": ["The learned potential PET-OMat, first guess at the structure, which DFT may not use (12 atoms): 8 s on 4 vCPUs (AMD EPYC).", "r²SCAN+U+rVV10 single point, 6 runs (12 atoms): from 15 s (48 k-points, light settings) to 33 s (36 k-points, spin-polarised) on 4 vCPUs (Intel Xeon), summing to 2.1 min.", "r²SCAN+U+rVV10 single point, 9 runs (spin-polarised, light settings): from 8 s (24 atoms, 24 k-points) to 34 s (24 atoms, 64 k-points) on 16 vCPUs (Intel Xeon), summing to 2.3 min.", "r²SCAN+U+rVV10 relaxation, 7 runs (spin-polarised): from 9 s (12 atoms, 3×3×3 k-mesh, 2 steps) to 36 s (24 atoms, 24 k-points, 5 steps) on 16 vCPUs (Intel Xeon), summing to 2.4 min.", "r²SCAN+U+rVV10 single point with band energies, 2 runs (24 atoms, 72 k-points, spin-polarised): 37 s (bands at 31 k-points) and 46 s (bands at 53 k-points) on 16 vCPUs (Intel Xeon).", "Together these used 1.8 vCPU-hours."]}}